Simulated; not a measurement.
{"formula": "CsTlHfF6", "space_group": "P312", "property": "band gap", "method": {"name": "HSE06, without phonons or spin–orbit coupling, but for the values that name the coupling", "program": "dft", "known_error": "In our tests on ten halides of Tl or Pb, HSE06 without spin–orbit coupling missed the measured gap by 0.3 eV on average, either way."}, "notes": ["The change that spin–orbit coupling makes to the gap is from HSE06 made self-consistent with it.", "In our tests on five halides of Tl or Pb, HSE06's gap with the coupling was 0.4 to 1.0 eV narrower than the measured one."], "values": {"band_gap_eV": 6.24, "gap_type": "indirect", "valence_top_at": "H", "conduction_bottom_at": "A", "least_direct_gap_eV": 6.42, "least_direct_gap_at": "A", "band_gap_with_spin_orbit_eV": 6.03, "least_direct_gap_with_spin_orbit_eV": 6.18}, "structure": {"cell": {"a": 6.631, "c": 5.589}, "sites": [["Cs", "1a", 0, 0, 0], ["Tl", "1d", "1/3", "2/3", 0.5], ["Hf", "1f", "2/3", "1/3", 0.5], ["F", "6l", 0.4174, 0.0812, 0.7015]], "relaxed_in": "r²SCAN", "starting_structure": "a calculated one from the Alexandria database"}, "ground_state": {"method": "r²SCAN", "program": "dft", "energy_above_hull_meV_per_atom": 47, "band_gap_eV": 5.51, "band_gap_with_spin_orbit_eV": 5.27, "magnetic_order": "none"}, "run_times": {"this_property": ["HSE06 single point with band energies, 2 runs (9 atoms, bands at 3 k-points): 25 s (36 k-points) and 34 s (3×3×3 k-mesh) on 16 vCPUs.", "HSE06+SOC single point with band energies (9 atoms, 3×3×3 k-mesh, bands at 3 k-points): 1.8 min on 16 vCPUs (AMD EPYC).", "Together these used 45 vCPU-minutes."]}}